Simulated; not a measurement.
{"formula": "Ba3HfRu2O9", "space_group": "P6_3/mmc", "property": "electric field gradients and quadrupole couplings", "method": {"name": "r²SCAN", "program": "dft", "known_error": "In our tests on 74 crystals, none a known magnet or with a U, 83 quadrupole couplings lay typically 10% from the measured ones, but small ones can be far off, and in four salts with nearly degenerate d orbitals Fe's Mössbauer splittings were mostly 1.6 to 3 times too large."}, "notes": ["The gradients are for atoms at rest. Vzz is the tensor's principal value of largest size. A coupling is the size of eQVzz/h, for the isotope's tabulated quadrupole moment Q (Stone, IAEA, INDC(NDS)-0833, 2021). A site's number counts its element's sites in the structure's order.", "Spin–orbit coupling is left out, which can move the gradients at and beside Hf. In our tests it moved some heavy elements' by next to nothing, and Bi's in Bi₂Se₃ by over half.", "The remaining notes are on the crystal's structure and ground state.", "Without a U, r²SCAN can turn an insulating oxide or halide with moments into a metal.", "The magnetic orders were compared without spin–orbit coupling, which is strong on Ru, and can change which is lowest.", "r²SCAN can give a metal moments that are too large, or that the real one lacks, and can choose the wrong order."], "caution": "Some of these results are doubtful; see the notes after them.", "structure": {"cell": {"a": 5.791, "c": 14.282}, "sites": [["Ba", "2b", 0, 0, 0.25], ["Ba", "4f", "1/3", "2/3", 0.0912], ["Hf", "2a", 0, 0, 0], ["Ru", "4f", "1/3", "2/3", 0.6634], ["O", "6h", 0.5111, 0.0222, 0.25], ["O", "12k", 0.1695, 0.339, 0.5828]], "relaxed_in": "r²SCAN", "starting_structure": "a guess, made by putting other elements into another crystal's structure, and relaxing or resizing it with learned potentials"}, "values": {"sites": {"Ba1": {"Vzz_1e21_V_per_m2": 1.26, "asymmetry": 0.35, "isotope": "137Ba", "quadrupole_coupling_size_MHz": 7.2, "highest_NQR_line_MHz": 3.67}, "Ba2": {"Vzz_1e21_V_per_m2": 3.23, "asymmetry": 0.03, "isotope": "137Ba", "quadrupole_coupling_size_MHz": 18.5, "highest_NQR_line_MHz": 9.23}, "Hf": {"Vzz_1e21_V_per_m2": 2.98, "asymmetry": 0.01, "isotope": "177Hf", "quadrupole_coupling_size_MHz": 243, "highest_NQR_line_MHz": 52.0}, "Ru": {"Vzz_1e21_V_per_m2": 10.0, "asymmetry": 0.03, "isotope": "101Ru", "quadrupole_coupling_size_MHz": 112, "highest_NQR_line_MHz": 33.5}, "O1": {"Vzz_1e21_V_per_m2": -5.53, "asymmetry": 0.34, "Vzz_axis": "at right angles to c", "isotope": "17O", "quadrupole_coupling_size_MHz": 3.43, "highest_NQR_line_MHz": 1.01}, "O2": {"Vzz_1e21_V_per_m2": 5.49, "asymmetry": 0.12, "Vzz_axis": "along its bonds to Hf and Ru", "isotope": "17O", "quadrupole_coupling_size_MHz": 3.4, "highest_NQR_line_MHz": 1.02}}}, "ground_state": {"method": "r²SCAN", "program": "dft", "energy_above_hull_meV_per_atom": 8, "magnetic_order": "antiferromagnetic"}, "notes_on_the_results": {"notes": ["By Löwdin's projections, O1's p orbital along the axis of Vzz holds 1.70 electrons, and the two across it 1.58 each on average; O2's p orbital along the axis of Vzz holds 1.57 electrons, and the two across it 1.70 each on average. These counts move charge from anions to cations, so they compare only between sites with like neighbours, and to about 0.03 electron. In our tests an imbalance of under 0.2 electron followed the gradient poorly.", "At Ba1, Ba2, Hf and Ru, a coarser mesh of k-points may change the gradient by up to a quarter, or by 0.04 × 10²¹ V/m² where it is small.", "The gradients are those of the magnetic state, whose order, uneven filling of the orbitals or slight distortion can give a site a gradient or an asymmetry that the structure's symmetry forbids. Where it makes a site's atoms differ, the largest is given. Vzz runs from −5.53 to −5.37 at O1. An NQR line leaves out the hyperfine field of that order, which would split it.", "The remaining notes are on the crystal's structure and ground state.", "Spin–orbit coupling takes the ground state's density of states at the Fermi level from 0.14 to 0.19 per eV per atom."]}, "run_times": {"this_property": ["r²SCAN single point with electric field gradients, 2 runs (60 atoms, spin-polarised): 2.4 min (60 k-points) and 5.0 min (126 k-points) on 16 vCPUs (AMD EPYC).", "r²SCAN single point (60 atoms, 120 k-points, spin-polarised): 6.1 min on 16 vCPUs (AMD EPYC).", "Together these used 3.6 vCPU-hours."]}}